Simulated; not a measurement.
{"film": "IrAl", "face": "IrAl(110)", "precursor": "Ir(EtCp)(cod)", "co_reactants": ["Al(CH3CH(CH2)CH3)3"], "abbreviations": {"CH3CH(CH2)CH3": "isobutyl, C4H9", "EtCpH": "1-ethylcyclopentadiene, C7H10", "EtCp": "ethylcyclopentadienyl, C7H9", "cod": "1,5-cyclooctadiene, C8H12"}, "about": "A calculated cycle of thermal atomic layer deposition (ALD), in growth on one face of the film itself, so it says nothing of nucleation on another material. Its values are calculated, and use a measurement only where they say so. The precursor and the process may never have been tried, and volatility wasn't calculated. * marks an adsorbed species, (g) a gas and (s) a solid. Formulas show which atoms are joined, and no multiple bonds.", "caveat": "In rev-vdW-DF2's tests of this slab with Cl, CO and an adatom, a finer k-mesh than the energies' moved an energy of adsorption by up to 0.04 eV (2.2%), a wider cell (where the site was the same) by 0.02 eV (1.0%), and more held layers by 0.08 eV (4.1%), where the percentages are of those energies' mean size.", "series": ["Thermal ALD on IrAl(110) with Al(CH3CH(CH2)CH3)3, in which the metal's precursor changes", "Thermal ALD on IrAl(110) from Ir(EtCp)(cod), in which the co-reactant changes", "Thermal ALD from Ir(EtCp)(cod) and Al(CH3CH(CH2)CH3)3, in which the film or its face changes"], "conditions": "Ir(EtCp)(cod) at 10 Pa for 2 s, then Al(CH3CH(CH2)CH3)3 at 100 Pa for 10 s, each followed by 5 s in vacuum.", "method": {"slab": "The slab was cut from the crystal at rev-vdW-DF2's lattice (a = 3.006 Å), and is 6.5 Å thick, with its lowest 50% of atoms held and Al and Ir outermost. In rev-vdW-DF2 it had the lowest surface energy, by only 1 to 3%, of 8 endings of 5 low-index faces that aren't polar, each in its smallest cell, at chemical potentials midway between those of the film's equilibria with its two neighbouring solids.", "dft": "Plane-wave PAW DFT in our DFT code. Each adsorbed fragment and each step was calculated alone on a slab about 11 to 14 Å wide. Learned potentials proposed poses and paths, and rev-vdW-DF2 gave the structures and the adsorbates' harmonic vibrations. r²SCAN+rVV10, optB88-vdW and RPBE are single points on those. optB88-vdW is close kin to rev-vdW-DF2, so their agreement shows little. RPBE has no dispersion, and can leave a molecule unbound on those structures, which acts as a false barrier to its landing, so its kinetics means little for bulky precursors.", "network": "The steps were listed by rule: the loss of each ligand, the scissions of small fragments, chosen transfers of H and of ligands, and the ways to volatile products. A step outside that list may be faster. A metal complex or silane that any of our cycles doses is taken only in the pose in which it lands, even where a step makes it on the face. Some have a form that is lower by 0.2 to about 2 eV, so such a step can be far too slow. A larger ligand breaks down only by the one or two routes that a rough search with the learned potential PET-MAD found easiest, and takes H in one order. That choice matters: for one Ru precursor, adding other cycles' carbon fragments cut the growth 7 to 600 times, and the precursor's own deposition thousands of times. The co-reactant by itself runs on all this cycle's steps, which depend on the precursor's ligands, so its own deposit, and whether growth counts as self-limited, can differ greatly between cycles on one face.", "rates": "Harmonic transition-state theory, on the adsorbates' own modes less a saddle's lowest, with those under 50 cm⁻¹ raised to that, and ideal gases with their full entropy. There's no tunnelling, and equivalent paths count once. Diffusion and a molecule's landing in its adsorbed state are assumed to have no barrier. An atom joins or leaves a solid, with no barrier, as a bare adatom. On a flat face a lone one usually lies well above the solid, so the last ligand may leave more easily at a real step or island. A metal atom can also do so with one of the face's O, as at a kink, and in a further run with one halogen. Either can give etching, which may or may not be real. Where DFT's layers of a compound film's own elements, or of Al or Zn, gather into islands, atoms also pass straight between those and the solids, which can speed etching as well as growth, though a step's values are a lone adatom's. Other atoms first have to leave theirs.", "simulation": "Our own mean-field rate equations, with 15 sites a nm² and nothing fitted to measurements, ran from the clean face for up to 100 cycles. Residues can go on building up for thousands, so even a growth that isn't marked as still changing may later fall, or stop. By-products never return, one with a metal, Si or B but no C or H leaves no faster than its vapour pressure in that functional allows (where it isn't also a reactant, and the calculated solids and 100 Pa of O2 can make it up; RPBE's is often many powers of ten above the others', and can give false etching), and the face keeps its structure. In a cycle, residues stay on top and block the face, and a solid that their chemical potentials favour is only noted. The precursor was also run by itself, on the steps that all its cycles on this face share, and once more with its metal's carbides, nitrides, oxides and phosphides free to grow and one atomic layer of the film within reach. Any carbon of its own can also become graphite, with no barrier, in a third such run, and in no other. In those three its own O, and its N except on a nitride, are crowded as its other fragments are. No other solid has a surface of its own, so the model can miss the growth of an oxide that ends a real window. The cycles ended sooner only where they repeated exactly, or were very slow to integrate. Any others are marked as still changing if their deposit varied by over 5% plus 0.005 atoms a nm² in the last 30, unless they swing. A swing's mean can depend on the time steps. The metal and each calculated compound of the film's two elements can grow, with no barrier to nucleation or to mixing, though a bare metal atom reaches a compound only through its pure solid, and one atomic layer of the earlier film can react in each cycle, or in the whole of a reactant's run by itself. Many windows rest on that depth. Bare foreign adatoms that are under 1e-20 a site name no solid, unless the face also holds islands of them, or bare carbon chains.", "crowding": "A fragment's binding weakens as in DFT's layers of it, or of one with the same two or more atoms other than H, and steeply beyond the densest, which a small cell can make too sharp for a large ligand. Any other, and NH3, is raised by the layer's spreading pressure times its van der Waals footprint, and if it's volatile by at most its binding. Any attraction in DFT's layers is left out, unless single atoms gather into islands. A gas with a calculated vapour pressure counts as volatile above 1e-4 Pa, a sharp switch that can itself start or stop the growth. Only this cycle's own layers lend their curves, so another cycle on this face may crowd the same fragment differently. A molecule that may lie on top of the layer takes almost no room, so one that evaporates slowly can pile up past a layer. A metal complex's saddle is raised as its reactants are, and any other by the mean of its two sides. There are no hydrogen bonds between unlike species, so NH3 and H2O are hindered too much. In 5678 of our rev-vdW-DF2 calculations of a fragment or a saddle in a layer of another, made after this rule was chosen, the mean rise was 0.52 eV, and 0.80 eV by this rule, whose mean error was 0.50 eV (77% of the rises' mean size). 40% of those layers were of O, CO, Cl or F, and 75% on pure metals. A full layer can jam, since a step's products need their whole size in it, which can give a false lack of growth. Growth can be very sensitive to those sizes: making one residue 7% smaller cut one cycle's a hundredfold, and giving fragments that differ only in H their own sizes, in place of one, moved some onsets by over 200 K, in several functionals alike. The model also assumes that H crowds only H, that bare metal atoms crowd only each other, that a co-reactant's own O, N, halogen, Si, B, Al or Zn species crowd only each other (but for O beside a halide or oxide precursor), and that all the rest crowd each other. In DFT's layers those groups do crowd each other. The assumption stands in for a real layer's defects and for reactions on top of it, so the groups' amounts can add up to more than a real face holds. One further run has a single group. Where a layer was calculated in two cells, and its lone fragment binds more strongly in the wider one than in the narrower, that gain is left out, as is any smaller repulsion."}, "checks_against_measurements": ["This model missed our pass mark against published processes (70% of each outcome right, and temperatures within 50 K, better than guessing their median and 75% in order). So did an earlier version, whose cases guided its changes. It ran at its own doses, on flat faces, and is fitted to no case, but wasn't built blind to any. Growth counted, self-limited or not, at any temperature that the paper tried, unless one foreign solid stayed favoured. The figures are rev-vdW-DF2's. Its new cases are too few for a pass. Of 6 processes that grew the metal, it grew it in 3, but all of those are just old cases with one more dose. In 6 that grew an oxide or a nitride, it grew no metal, but nothing else either. For 7 precursors, its temperatures of decomposition were a mean 219 K from the published ones (42% of the absolute temperature; +162 K with its sign), or 120 K (23%; +40 K) if their carbon can become graphite, against 85 K for guessing their median. Many of the published ones are only upper bounds, and one is disputed. On the old cases, which are no test of the changes, it grew the metal in 19 of the 24 that did (RPBE in 4, and rev-vdW-DF2 in 2 if every adsorbate crowds every other), and wrongly in 3 of the 11 that didn't. It was off by 78 K (16%; +58 K) in 18 lowest reported temperatures of growth, against 47 K for guessing, and by 267 K (50%; +255 K) in 8 of decomposition, or 126 K (24%; +37 K) with graphite, against 86 K. Temperatures outside 50 to 650 °C count as those ends, and without graphite 9 of the 15 precursors didn't decompose below 650 °C. Most of the processes that grew the metal burn the ligands of Ru, Rh or Ir, and none confirms the model's growth from a chloride, or of a silicide or an aluminide.", "Against the tabulated enthalpies of 26 whole reactions of 12 precursors (halides, carbonyls and RuO₄), for each molecule of precursor, the mean absolute error was 1.57 eV (47% of the mean size) in rev-vdW-DF2, 1.59 (47%) in r²SCAN+rVV10, 1.94 (57%) in optB88-vdW and 1.76 (52%) in RPBE. Every one was too far uphill in every method, so the methods' spread doesn't show this error. VASP repeated three of them in all but RPBE, and was a further 0.05 to 0.36 eV uphill (2% to 13% of the error). In rev-vdW-DF2, 93 differences between them of over 0.3 eV (5.1 on average) were 15% off, and 95% had the right sign. So rev-vdW-DF2 missed our pass mark (0.5 eV and 15%). For 3 that burn two precursors' ligands, the mean absolute error was 5.53 eV (8.9% of the mean size) in rev-vdW-DF2, 4.46 (7.1%) in r²SCAN+rVV10, 5.67 (9.1%) in optB88-vdW and 4.88 (7.8%) in RPBE. So rev-vdW-DF2 missed our pass mark (the same).", "Against 15 barriers of small molecules on Ru, Rh, Ir and NiAl, derived from measurements (three are those of functionals that match molecular beams, one of them RPBE), the mean absolute error was 0.41 eV (46% of the mean size) in rev-vdW-DF2, 0.50 (55%) in r²SCAN+rVV10, 0.35 (39%) in optB88-vdW and 0.16 (18%) in RPBE. On average rev-vdW-DF2 put the 7 from the gas 0.56 eV (77%) too low, the 5 splittings on the surface 0.29 eV (31%) too low and the 3 recombinations 0.28 eV (22%) too high. In rev-vdW-DF2, 29 differences between them of over 0.2 eV (0.87 on average) were 58% off, and 86% had the right sign. So rev-vdW-DF2 missed our pass mark (0.2 eV and 25%, with differences under 50% off and 85% right in sign). RPBE met it. Trends between faces are barely tested. No measured case had a halogen, a precursor or a large ligand, or was on Mo or a silicide.", "Against 9 binding energies of H, O and small molecules on Ru, Rh and Ir, derived from measurements, the mean absolute error was 0.33 eV (29% of the mean size) in rev-vdW-DF2, 0.49 (43%) in r²SCAN+rVV10, 0.33 (29%) in optB88-vdW and 0.29 (25%) in RPBE. In rev-vdW-DF2, all of them were too strong. RPBE's error is mostly that of NH₃ and two alkanes, which it binds too weakly or not at all. In rev-vdW-DF2, 7 differences between them of over 0.2 eV (0.61 on average) were 25% off, and 100% had the right sign. So rev-vdW-DF2 missed our pass mark (0.2 eV and 25%, with differences under 50% off and 85% right in sign). Trends between faces are barely tested. No measured case had a halogen, a precursor or a large ligand, or was on Mo or a compound."], "this_network": {"fragments": 106, "steps": {"with a saddle": 124, "with no saddle on their lowest proposed path": 2, "with an estimated top": 4}, "layers": 11}, "how_steps_are_given": "Each functional's list is the reaction energy and the barrier (electronic, in eV), and log10 of the rate constant per second at 200, 300 and 400 °C. All are for the bare face, and count from reactants that lie apart, so crowding changes them. A rate is the constant times each reactant's coverage, and a landing's is for one site at its dose's pressure. The bonds and the prefactor are rev-vdW-DF2's, and the prefactor goes with the electronic barrier at 300 °C. The lists of fastest steps rank only scissions, chosen transfers and desorption, and not additions or most other reverse steps, which may be faster.", "cycle": {"simulation": "rev-vdW-DF2's at 400 °C", "outcome": "no growth of IrAl, with solid C favoured", "route": "A closed route for one unit of film, which doesn't run at any useful rate. It's pieced together from the commonest steps in any of that simulation's cycles, with a preference for taking up a co-reactant and for ordinary by-products.", "net": {"reaction": "Ir(EtCp)(cod)(g) + Al(CH3CH(CH2)CH3)3(g) → IrAl(s) + cyclo[C(CCH2)CHCHCHCH](g) + 1/2 CH2CHCCH(g) + 6 CH3CCH(g) + 8 H2(g)", "electronic energy, and free energy at 200, 300 and 400 °C with each gas at 1 bar, in eV": {"rev-vdW-DF2": [17.59, 5.37, 3.3, 1.22], "r²SCAN+rVV10": [19.0, 6.78, 4.71, 2.63], "optB88-vdW": [17.25, 5.04, 2.96, 0.88], "RPBE": [15.03, 2.82, 0.75, -1.34]}, "agreement": "The functionals agree on the sign at 300 °C, where they differ by up to 3.96 eV, or 135% of its mean size.", "by_other_methods": {"about": "Enthalpy at 298 K, partly from measurement. The gases and the solid's free atoms are in each method, in Gaussians, with rev-vdW-DF2's vibrations. The atoms condense by their elements' measured enthalpies of sublimation (CRC Handbook, 2000), and a compound forms from its elements in rev-vdW-DF2. It has no spin–orbit coupling, whose lowering of a heavy atom would put deposition further downhill. No rate or simulation uses it. Against the tabulated enthalpies of 12 reductions of gaseous halides and oxides by H₂, the mean absolute error was 0.46 eV (20% of the mean size) in ωB97M-V, 0.55 (23%) in ωB97M(2) and 0.35 (15%) in CCSD(T). So ωB97M-V missed our pass mark (0.5 eV and 15%). On the 26 reactions by which the slabs' methods were checked, the mean absolute error was 0.72 eV (21% of the mean size) in ωB97M-V, 0.85 (25%) in ωB97M(2) and 0.32 (9.4%) in CCSD(T). On the 3 that burn ligands, the mean absolute error was 1.68 eV (2.7% of the mean size) in ωB97M-V, 1.68 (2.7%) in ωB97M(2) and 0.32 (2.1%) in CCSD(T) (on the 1 that gave a value). No scored case had Rh or Ir.", "enthalpy_at_25_°C_eV": {"CCSD(T)": 16.07, "ωB97M-V": 16.48, "ωB97M(2)": 17.17}}}, "doses": [{"dose": "Ir(EtCp)(cod)", "sum": "Ir(EtCp)(cod)(g) + Al* → IrAl(s) + cyclo[C(CC)CCHCHCH]* + CCCHCHCC* + 1/2 CHCHCC* + 15/2 H2(g)", "steps": [{"step": "Ir(EtCp)(cod)(g) → Ir(EtCp)(cod)*", "rev-vdW-DF2": [-0.97, 0.0, 3.6, 3.6, 3.5], "r²SCAN+rVV10": [-1.15, 0.0, 3.6, 3.6, 3.5], "optB88-vdW": [-1.14, 0.0, 3.6, 3.6, 3.5], "RPBE": [0.47, 0.47, -6.7, -5.7, -4.9]}, {"step": "Ir(EtCp)(cod)* → Ir(cyclo[CH2CH2CHCHCH2CHCHCH])(EtCp)* + H*", "rev-vdW-DF2": [-1.5, 0.48, 8.6, 9.3, 9.9], "r²SCAN+rVV10": [-1.84, 0.39, 9.5, 10.1, 10.6], "optB88-vdW": [-1.13, 0.6, 7.4, 8.4, 9.1], "RPBE": [0.05, 0.61, 7.3, 8.3, 9.0], "bonds_at_the_saddle": "C–H 1.64 Å", "log10_prefactor": 13.6}, {"step": "Ir(cyclo[CH2CH2CHCHCH2CHCHCH])(EtCp)* → Ir(EtCp)* + cyclo[CH2CH2CHCHCH2CHCHCH]*", "rev-vdW-DF2": [-0.29, 0.83, 3.6, 5.3, 6.5], "r²SCAN+rVV10": [-0.41, 0.85, 3.4, 5.1, 6.3], "optB88-vdW": [-0.37, 0.75, 4.5, 6.0, 7.1], "RPBE": [-0.82, 0.41, 8.0, 8.9, 9.6], "bonds_at_the_saddle": "Ir–C 2.55 Å", "log10_prefactor": 12.6}, {"step": "cyclo[CH2CH2CHCHCH2CHCHCH]* → cyclo[CCH2CH2CHCHCHCH2CH]* + H*", "rev-vdW-DF2": [-0.26, 0.43, 10.0, 10.5, 10.9], "r²SCAN+rVV10": [-0.32, 0.38, 10.5, 10.9, 11.2], "optB88-vdW": [-0.14, 0.59, 8.4, 9.2, 9.7], "RPBE": [-0.17, 0.54, 8.9, 9.6, 10.1], "bonds_at_the_saddle": "C–H 1.52 Å", "log10_prefactor": 14.3}, {"step": "cyclo[CCH2CH2CHCHCHCH2CH]* → cyclo[CCCH2CH2CHCHCHCH2]* + H*", "rev-vdW-DF2": [-0.64, 0.03, 13.0, 13.1, 13.1], "r²SCAN+rVV10": [-0.65, 0.01, 13.0, 13.1, 13.1], "optB88-vdW": [-0.65, 0.05, 13.0, 13.1, 13.1], "RPBE": [-0.62, 0.04, 13.0, 13.1, 13.1], "bonds_at_the_saddle": "C–H 1.42 Å", "log10_prefactor": 13.3}, {"step": "cyclo[CCCH2CH2CHCHCHCH2]* → cyclo[CCCH2CHCHCHCHCH2]* + H*", "rev-vdW-DF2": [-0.54, 0.82, 6.0, 7.3, 8.2], "r²SCAN+rVV10": [-0.68, 0.82, 6.0, 7.3, 8.2], "optB88-vdW": [-0.45, 0.78, 6.4, 7.6, 8.5], "RPBE": [-0.44, 0.81, 6.1, 7.4, 8.3], "bonds_at_the_saddle": "C–H 1.52 Å", "log10_prefactor": 14.5}, {"step": "Ir(EtCp)* → Ir(cyclo[C(CHCH3)CHCHCHCH])* + H*", "rev-vdW-DF2": [-0.14, 0.61, 7.7, 8.5, 9.1], "r²SCAN+rVV10": [-0.3, 0.63, 7.5, 8.3, 9.0], "optB88-vdW": [0.12, 0.65, 7.3, 8.2, 8.8], "RPBE": [0.34, 0.8, 5.6, 6.8, 7.7], "bonds_at_the_saddle": "C–H 1.67 Å", "log10_prefactor": 13.9}, {"step": "cyclo[CCCH2CHCHCHCHCH2]* → cyclo[CCCH2CHCHCHCHCH]* + H*", "rev-vdW-DF2": [0.22, 1.67, -2.7, 0.1, 2.2], "r²SCAN+rVV10": [0.28, 1.73, -3.4, -0.4, 1.7], "optB88-vdW": [0.18, 1.68, -2.9, 0.0, 2.1], "RPBE": [0.2, 1.72, -3.2, -0.3, 1.8], "bonds_at_the_saddle": "C–H 1.53 Å", "log10_prefactor": 14.8}, {"step": "Ir(cyclo[C(CHCH3)CHCHCHCH])* → Ir* + cyclo[C(CHCH3)CHCHCHCH]*", "rev-vdW-DF2": [0.77, 1.45, -1.6, 1.0, 2.9], "r²SCAN+rVV10": [0.91, 1.61, -3.3, -0.4, 1.7], "optB88-vdW": [0.64, 1.29, 0.1, 2.4, 4.1], "RPBE": [0.82, 1.75, -4.7, -1.5, 0.7], "bonds_at_the_saddle": "Ir–C 3.49 Å", "log10_prefactor": 13.8}, {"step": "cyclo[CCCH2CHCHCHCHCH]* → cyclo[CCCH2CHCHCCHCH]* + H*", "rev-vdW-DF2": [0.26, 1.39, 0.4, 2.7, 4.3], "r²SCAN+rVV10": [0.18, 1.37, 0.6, 2.8, 4.4], "optB88-vdW": [0.34, 1.51, -0.9, 1.6, 3.4], "RPBE": [0.29, 1.46, -0.4, 2.0, 3.8], "bonds_at_the_saddle": "C–H 1.70 Å", "log10_prefactor": 14.9}, {"step": "cyclo[CCCH2CHCHCCHCH]* → cyclo[CCCH2CHCCCHCH]* + H*", "rev-vdW-DF2": [-0.27, 1.09, 3.1, 5.0, 6.3], "r²SCAN+rVV10": [-0.42, 1.11, 2.8, 4.7, 6.1], "optB88-vdW": [-0.2, 1.12, 2.8, 4.7, 6.1], "RPBE": [-0.13, 1.12, 2.8, 4.7, 6.0], "bonds_at_the_saddle": "C–H 1.59 Å", "log10_prefactor": 14.5}, {"step": "cyclo[CCCH2CHCCCHCH]* → cyclo[CCCHCHCCCHCH]* + H*", "rev-vdW-DF2": [-0.07, 1.14, 2.5, 4.4, 5.7], "r²SCAN+rVV10": [-0.15, 1.09, 3.1, 4.9, 6.1], "optB88-vdW": [0.02, 1.25, 1.3, 3.4, 4.9], "RPBE": [-0.04, 1.18, 2.0, 4.0, 5.4], "bonds_at_the_saddle": "C–H 1.50 Å", "log10_prefactor": 14.4}, {"step": "cyclo[C(CHCH3)CHCHCHCH]* → cyclo[C(CHCH2)CHCHCHCH]* + H*", "rev-vdW-DF2": [-0.41, 0.58, 7.1, 7.9, 8.6], "r²SCAN+rVV10": [-0.53, 0.47, 8.2, 8.9, 9.4], "optB88-vdW": [-0.31, 0.71, 5.7, 6.8, 7.6], "RPBE": [-0.15, 0.81, 4.6, 5.9, 6.8], "bonds_at_the_saddle": "C–H 1.47 Å", "log10_prefactor": 13.0}, {"step": "cyclo[C(CHCH2)CHCHCHCH]* → cyclo[C(CCH2)CHCHCHCH]* + H*", "rev-vdW-DF2": [0.42, 1.03, 3.7, 5.4, 6.5], "r²SCAN+rVV10": [0.39, 1.03, 3.7, 5.4, 6.6], "optB88-vdW": [0.51, 1.15, 2.4, 4.3, 5.7], "RPBE": [0.5, 1.13, 2.6, 4.5, 5.8], "bonds_at_the_saddle": "C–H 1.63 Å", "log10_prefactor": 14.4}, {"step": "cyclo[CCCHCHCCCHCH]* → CHCHCCCHCHCC*", "rev-vdW-DF2": [0.17, 1.91, -6.1, -2.6, -0.1], "r²SCAN+rVV10": [0.12, 2.1, -8.2, -4.3, -1.6], "optB88-vdW": [0.05, 1.81, -5.1, -1.8, 0.6], "RPBE": [-0.01, 1.79, -4.9, -1.6, 0.7], "bonds_at_the_saddle": "C–C 1.98 Å", "log10_prefactor": 14.2}, {"step": "cyclo[C(CCH2)CHCHCHCH]* → cyclo[C(CCH)CHCHCHCH]* + H*", "rev-vdW-DF2": [-0.01, 0.7, 6.8, 7.9, 8.7], "r²SCAN+rVV10": [-0.05, 0.69, 6.9, 7.9, 8.7], "optB88-vdW": [-0.07, 0.73, 6.5, 7.6, 8.4], "RPBE": [-0.13, 0.79, 5.9, 7.1, 8.0], "bonds_at_the_saddle": "C–H 1.54 Å", "log10_prefactor": 14.1}, {"step": "cyclo[C(CCH)CHCHCHCH]* → cyclo[C(CCH)CCHCHCH]* + H*", "rev-vdW-DF2": [-0.1, 0.55, 8.5, 9.3, 9.9], "r²SCAN+rVV10": [-0.16, 0.51, 8.9, 9.7, 10.2], "optB88-vdW": [-0.07, 0.62, 7.8, 8.7, 9.4], "RPBE": [-0.16, 0.5, 9.1, 9.8, 10.3], "bonds_at_the_saddle": "C–H 1.53 Å", "log10_prefactor": 14.1}, {"step": "CHCHCCCHCHCC* → CCCHCHCC* + C2H2*", "rev-vdW-DF2": [0.04, 1.46, -1.7, 0.9, 2.8], "r²SCAN+rVV10": [-0.19, 1.46, -1.8, 0.9, 2.7], "optB88-vdW": [0.12, 1.53, -2.5, 0.3, 2.2], "RPBE": [0.05, 1.46, -1.7, 0.9, 2.7], "bonds_at_the_saddle": "C–C 2.12 Å", "log10_prefactor": 13.7}, {"step": "cyclo[C(CCH)CCHCHCH]* → cyclo[C(CC)CCHCHCH]* + H*", "rev-vdW-DF2": [0.35, 1.35, 0.2, 2.5, 4.2], "r²SCAN+rVV10": [0.3, 1.37, 0.1, 2.4, 4.1], "optB88-vdW": [0.39, 1.43, -0.6, 1.9, 3.6], "RPBE": [0.51, 1.53, -1.6, 1.0, 2.9], "bonds_at_the_saddle": "C–H 1.43 Å", "log10_prefactor": 14.4}, {"step": "C2H2* → CHC* + H*", "times": "1/2", "rev-vdW-DF2": [0.52, 1.67, -2.4, 0.5, 2.6], "r²SCAN+rVV10": [0.47, 1.72, -2.9, 0.1, 2.2], "optB88-vdW": [0.55, 1.74, -3.1, -0.1, 2.0], "RPBE": [0.57, 1.69, -2.6, 0.3, 2.4], "bonds_at_the_saddle": "C–H 1.43 Å", "log10_prefactor": 15.2}, {"step": "CHC* → C2* + H*", "times": "1/2", "rev-vdW-DF2": [0.0, 1.06, 3.1, 4.9, 6.2], "r²SCAN+rVV10": [-0.06, 1.07, 3.0, 4.8, 6.1], "optB88-vdW": [0.0, 1.09, 2.7, 4.6, 5.9], "RPBE": [0.08, 1.14, 2.3, 4.2, 5.6], "bonds_at_the_saddle": "C–H 1.48 Å", "log10_prefactor": 14.2}, {"step": "C2H2* + C2* → CHCHCC*", "times": "1/2", "rev-vdW-DF2": [0.18, 1.54, -3.0, -0.2, 1.8], "r²SCAN+rVV10": [0.38, 1.78, -5.6, -2.3, 0.0], "optB88-vdW": [0.17, 1.56, -3.2, -0.4, 1.7], "RPBE": [0.06, 1.48, -2.4, 0.3, 2.2], "bonds_at_the_saddle": "C–C 1.97 Å", "log10_prefactor": 13.3}, {"step": "2 H* → H2*, with no saddle by assumption", "times": "15/2", "note": "Many starts of H2* fell apart as they relaxed on the learned potential PET-MAD, so the simulation lets it split and rejoin with no saddle, beside any path that has one. DFT didn't test that.", "reaction_energy_eV": {"rev-vdW-DF2": 1.2, "r²SCAN+rVV10": 1.43, "optB88-vdW": 1.09, "RPBE": 1.04}}, {"step": "H2* → H2(g)", "times": "15/2", "rev-vdW-DF2": [0.04, 0.04, 11.7, 11.6, 11.5], "r²SCAN+rVV10": [0.04, 0.04, 11.7, 11.6, 11.5], "optB88-vdW": [0.06, 0.06, 11.5, 11.5, 11.4], "RPBE": [-0.01, 0.0, 12.2, 12.0, 11.9], "log10_prefactor": 11.9}, {"step": "Ir* → Ir(s)", "reaction_energy_eV": {"rev-vdW-DF2": -1.71, "r²SCAN+rVV10": -1.82, "optB88-vdW": -1.55, "RPBE": -1.53}}, {"step": "Ir(s) + Al* → IrAl(s)", "reaction_energy_eV": {"rev-vdW-DF2": -0.97, "r²SCAN+rVV10": -1.13, "optB88-vdW": -0.99, "RPBE": -1.17}}]}, {"dose": "Al(CH3CH(CH2)CH3)3", "sum": "Al(CH3CH(CH2)CH3)3(g) + cyclo[C(CC)CCHCHCH]* + CCCHCHCC* + 1/2 CHCHCC* → Al* + cyclo[C(CCH2)CHCHCHCH](g) + 1/2 CH2CHCCH(g) + 6 CH3CCH(g) + 1/2 H2(g)", "steps": [{"step": "Al(CH3CH(CH2)CH3)3(g) → Al(CH3CH(CH2)CH3)3*", "rev-vdW-DF2": [-1.79, 0.0, 4.8, 4.7, 4.7], "r²SCAN+rVV10": [-2.09, 0.0, 4.8, 4.7, 4.7], "optB88-vdW": [-1.9, 0.0, 4.8, 4.7, 4.7], "RPBE": [0.44, 0.44, -5.7, -4.9, -4.4]}, {"step": "Al(CH3CH(CH2)CH3)3* → Al(CH3CH(CH2)CH3)2* + CH3CH(CH2)CH3*", "note": "Its lowest proposed path had no saddle. Any further barrier is the height of a pose on that path over the lowest one.", "rev-vdW-DF2": [-1.04, 0.0, 12.7, 12.7, 12.7], "r²SCAN+rVV10": [-1.13, 0.0, 12.2, 12.3, 12.3], "optB88-vdW": [-0.95, 0.0, 12.8, 12.8, 12.8], "RPBE": [-1.08, 0.0, 13.0, 13.1, 13.1], "log10_prefactor": 12.7}, {"step": "Al(CH3CH(CH2)CH3)2* → Al(CH3CH(CH2)CH3)* + CH3CH(CH2)CH3*", "rev-vdW-DF2": [-0.29, 0.45, 7.8, 8.7, 9.4], "r²SCAN+rVV10": [-0.32, 0.43, 8.1, 8.9, 9.5], "optB88-vdW": [-0.19, 0.52, 7.1, 8.1, 8.9], "RPBE": [-0.71, 0.36, 8.8, 9.5, 10.0], "bonds_at_the_saddle": "Al–C 2.69 Å", "log10_prefactor": 12.7}, {"step": "Al(CH3CH(CH2)CH3)* → Al* + CH3CH(CH2)CH3*", "rev-vdW-DF2": [0.69, 1.55, -3.1, -0.3, 1.6], "r²SCAN+rVV10": [0.76, 1.8, -5.8, -2.6, -0.3], "optB88-vdW": [0.77, 1.59, -3.5, -0.7, 1.3], "RPBE": [1.15, 2.05, -8.5, -4.8, -2.2], "bonds_at_the_saddle": "Al–C 3.03 Å", "log10_prefactor": 13.3}, {"step": "CH3CH(CH2)CH3* → CH3CH(CH2)CH2* + H*", "times": "3", "rev-vdW-DF2": [-0.27, 0.47, 8.1, 8.8, 9.4], "r²SCAN+rVV10": [-0.33, 0.39, 9.0, 9.5, 10.0], "optB88-vdW": [-0.18, 0.59, 6.9, 7.8, 8.5], "RPBE": [-0.1, 0.61, 6.7, 7.6, 8.3], "bonds_at_the_saddle": "C–H 1.51 Å", "log10_prefactor": 13.0}, {"step": "CH3CH(CH2)CH2* → CH3C(CH2)CH2* + H*", "times": "3", "rev-vdW-DF2": [-0.59, 0.74, 5.1, 6.3, 7.2], "r²SCAN+rVV10": [-0.73, 0.64, 6.2, 7.2, 8.0], "optB88-vdW": [-0.51, 0.84, 4.0, 5.5, 6.5], "RPBE": [-0.41, 0.88, 3.6, 5.1, 6.2], "bonds_at_the_saddle": "C–H 1.25 Å", "log10_prefactor": 12.8}, {"step": "CH3C(CH2)CH2* → CH3C(CH)CH2* + H*", "times": "3", "rev-vdW-DF2": [0.1, 0.71, 7.1, 8.2, 9.0], "r²SCAN+rVV10": [0.06, 0.69, 7.3, 8.4, 9.2], "optB88-vdW": [0.12, 0.76, 6.6, 7.8, 8.6], "RPBE": [0.05, 0.66, 7.6, 8.6, 9.3], "bonds_at_the_saddle": "C–H 1.48 Å", "log10_prefactor": 14.4}, {"step": "CCCHCHCC* → CCCHCCC* + H*", "rev-vdW-DF2": [0.93, 2.06, -6.4, -2.8, -0.3], "r²SCAN+rVV10": [1.01, 2.16, -7.5, -3.7, -1.0], "optB88-vdW": [0.92, 2.07, -6.5, -2.9, -0.3], "RPBE": [0.93, 2.2, -7.9, -4.1, -1.3], "bonds_at_the_saddle": "C–H 1.51 Å", "log10_prefactor": 15.3}, {"step": "CH3C(CH)CH2* → CH3C(CH)CH* + H*", "times": "3", "rev-vdW-DF2": [-0.27, 0.43, 10.3, 10.9, 11.4], "r²SCAN+rVV10": [-0.33, 0.36, 11.1, 11.6, 11.9], "optB88-vdW": [-0.25, 0.52, 9.3, 10.1, 10.7], "RPBE": [-0.35, 0.46, 10.0, 10.7, 11.2], "bonds_at_the_saddle": "C–H 1.53 Å", "log10_prefactor": 14.7}, {"step": "CCCHCCC* → CCHCC* + C2*", "rev-vdW-DF2": [0.08, 1.44, -2.1, 0.5, 2.3], "r²SCAN+rVV10": [-0.07, 1.42, -1.9, 0.7, 2.5], "optB88-vdW": [0.15, 1.49, -2.6, 0.1, 2.0], "RPBE": [0.25, 1.6, -3.8, -0.9, 1.1], "bonds_at_the_saddle": "C–C 2.06 Å", "log10_prefactor": 13.2}, {"step": "CH3C(CH)CH* → CH3CCH* + CH*", "times": "3", "rev-vdW-DF2": [0.08, 1.25, -0.7, 1.5, 3.1], "r²SCAN+rVV10": [-0.11, 1.2, -0.2, 2.0, 3.5], "optB88-vdW": [0.21, 1.38, -2.0, 0.4, 2.1], "RPBE": [0.28, 1.53, -3.7, -1.0, 1.0], "bonds_at_the_saddle": "C–C 2.10 Å", "log10_prefactor": 12.5}, {"step": "CCHCC* → CHC* + C2*", "rev-vdW-DF2": [-0.16, 1.13, 0.9, 3.0, 4.4], "r²SCAN+rVV10": [-0.38, 1.1, 1.3, 3.3, 4.6], "optB88-vdW": [-0.18, 1.13, 1.0, 3.0, 4.5], "RPBE": [-0.03, 1.24, -0.2, 2.0, 3.6], "bonds_at_the_saddle": "C–C 2.02 Å", "log10_prefactor": 12.9}, {"step": "CHC* → C2* + H*", "values": "as above"}, {"step": "cyclo[C(CC)CCHCHCH]* + H* → cyclo[C(CCH)CCHCHCH]*", "rev-vdW-DF2": [-0.35, 1.01, 2.1, 4.0, 5.2], "r²SCAN+rVV10": [-0.3, 1.06, 1.5, 3.5, 4.8], "optB88-vdW": [-0.39, 1.04, 1.7, 3.6, 5.0], "RPBE": [-0.51, 1.02, 2.0, 3.9, 5.2], "bonds_at_the_saddle": "C–H 1.43 Å", "log10_prefactor": 12.8}, {"step": "cyclo[C(CCH)CCHCHCH]* + H* → cyclo[C(CCH)CHCHCHCH]*", "rev-vdW-DF2": [0.1, 0.65, 5.7, 6.9, 7.8], "r²SCAN+rVV10": [0.16, 0.67, 5.6, 6.8, 7.6], "optB88-vdW": [0.07, 0.69, 5.4, 6.6, 7.5], "RPBE": [0.16, 0.66, 5.6, 6.9, 7.7], "bonds_at_the_saddle": "C–H 1.53 Å", "log10_prefactor": 12.6}, {"step": "cyclo[C(CCH)CHCHCHCH]* + H* → cyclo[C(CCH2)CHCHCHCH]*", "rev-vdW-DF2": [0.01, 0.71, 4.1, 5.3, 6.2], "r²SCAN+rVV10": [0.05, 0.75, 3.6, 5.0, 5.9], "optB88-vdW": [0.07, 0.8, 3.1, 4.5, 5.5], "RPBE": [0.13, 0.92, 1.8, 3.5, 4.6], "bonds_at_the_saddle": "C–H 1.54 Å", "log10_prefactor": 11.6}, {"step": "cyclo[C(CCH2)CHCHCHCH]* → cyclo[C(CCH2)CHCHCHCH](g)", "rev-vdW-DF2": [3.07, 3.07, -12.2, -6.6, -2.7], "r²SCAN+rVV10": [3.54, 3.54, -17.2, -10.7, -6.2], "optB88-vdW": [2.74, 2.74, -8.6, -3.6, -0.2], "RPBE": [1.29, 1.29, 6.8, 9.1, 10.7], "log10_prefactor": 20.4}, {"step": "CHCHCC* + H* → CH2CHCC*", "times": "1/2", "rev-vdW-DF2": [0.33, 0.77, 4.4, 5.9, 6.9], "r²SCAN+rVV10": [0.4, 0.79, 4.2, 5.6, 6.7], "optB88-vdW": [0.33, 0.8, 4.1, 5.6, 6.6], "RPBE": [0.32, 0.75, 4.6, 6.0, 6.9], "bonds_at_the_saddle": "C–H 1.44 Å", "log10_prefactor": 12.6}, {"step": "CH2CHCC* + H* → CH2CHCCH*", "times": "1/2", "rev-vdW-DF2": [-0.57, 0.99, 3.2, 5.0, 6.3], "r²SCAN+rVV10": [-0.53, 1.17, 1.3, 3.5, 5.0], "optB88-vdW": [-0.59, 0.88, 4.3, 6.0, 7.2], "RPBE": [-0.61, 0.77, 5.6, 7.1, 8.1], "bonds_at_the_saddle": "C–H 1.44 Å", "log10_prefactor": 13.8}, {"step": "CH2CHCCH* → CH2CHCCH(g)", "times": "1/2", "rev-vdW-DF2": [2.94, 2.94, -11.3, -5.9, -2.2], "r²SCAN+rVV10": [3.34, 3.34, -15.6, -9.5, -5.2], "optB88-vdW": [2.68, 2.68, -8.5, -3.7, -0.3], "RPBE": [1.78, 1.78, 1.1, 4.3, 6.5], "log10_prefactor": 19.9}, {"step": "C2* + CH* → CHCC*", "times": "3", "rev-vdW-DF2": [0.23, 1.09, 1.1, 3.1, 4.5], "r²SCAN+rVV10": [0.42, 1.19, 0.0, 2.2, 3.7], "optB88-vdW": [0.18, 1.12, 0.7, 2.8, 4.3], "RPBE": [0.27, 1.1, 0.9, 3.0, 4.4], "bonds_at_the_saddle": "C–C 1.99 Å", "log10_prefactor": 12.7}, {"step": "CHCC* + H* → CH2CC*", "times": "3", "rev-vdW-DF2": [-0.58, 0.64, 5.7, 6.9, 7.7], "r²SCAN+rVV10": [-0.66, 0.62, 5.9, 7.0, 7.8], "optB88-vdW": [-0.58, 0.66, 5.4, 6.7, 7.5], "RPBE": [-0.7, 0.65, 5.6, 6.8, 7.6], "bonds_at_the_saddle": "C–H 1.60 Å", "log10_prefactor": 12.5}, {"step": "CH2CC* + H* → CH2CCH*", "times": "3", "rev-vdW-DF2": [-0.57, 0.89, 3.6, 5.3, 6.4], "r²SCAN+rVV10": [-0.52, 1.11, 1.3, 3.3, 4.8], "optB88-vdW": [-0.59, 0.8, 4.6, 6.0, 7.1], "RPBE": [-0.61, 0.8, 4.6, 6.1, 7.1], "bonds_at_the_saddle": "C–H 1.51 Å", "log10_prefactor": 13.1}, {"step": "CH2CCH* + H* → CH3CCH*", "times": "3", "rev-vdW-DF2": [-0.04, 1.05, 1.4, 3.4, 4.7], "r²SCAN+rVV10": [0.04, 1.07, 1.3, 3.2, 4.6], "optB88-vdW": [-0.13, 1.09, 1.0, 3.1, 4.5], "RPBE": [-0.16, 1.06, 1.3, 3.3, 4.7], "bonds_at_the_saddle": "C–H 1.58 Å", "log10_prefactor": 12.6}, {"step": "CH3CCH* → CH3CCH(g)", "times": "6", "rev-vdW-DF2": [2.69, 2.69, -10.2, -5.4, -2.0], "r²SCAN+rVV10": [3.02, 3.02, -13.8, -8.3, -4.5], "optB88-vdW": [2.55, 2.55, -8.7, -4.2, -1.0], "RPBE": [1.82, 1.82, -0.9, 2.3, 4.5], "log10_prefactor": 18.3}, {"step": "2 H* → H2*, with no saddle by assumption", "times": "1/2", "values": "as above"}, {"step": "H2* → H2(g)", "times": "1/2", "values": "as above"}]}]}, "competing_reactions": {"fastest_steps_of_each_reactant_and_ligand": {"Ir(EtCp)(cod)*": [{"step": "Ir(EtCp)(cod)* → Ir(EtCp)(cod)(g)", "rev-vdW-DF2": [0.97, 0.97, 7.9, 9.6, 10.8], "r²SCAN+rVV10": [1.15, 1.15, 6.0, 8.0, 9.4], "optB88-vdW": [1.14, 1.14, 6.1, 8.2, 9.6], "RPBE": [-0.47, 0.0, 13.0, 13.1, 13.1], "log10_prefactor": 18.2}, {"step": "Ir(EtCp)(cod)* → Ir(cyclo[CH2CH2CHCHCH2CHCHCH])(EtCp)* + H*", "values": "as above"}, {"step": "Ir(EtCp)(cod)* → Ir(cyclo[C(CHCH3)CHCHCHCH])(cod)* + H*", "rev-vdW-DF2": [-1.44, 0.72, 5.7, 6.9, 7.8], "r²SCAN+rVV10": [-1.74, 0.6, 7.0, 8.0, 8.7], "optB88-vdW": [-1.17, 0.92, 3.5, 5.1, 6.2], "RPBE": [-0.08, 0.92, 3.6, 5.2, 6.3], "bonds_at_the_saddle": "C–H 1.51 Å", "log10_prefactor": 13.2}], "Al(CH3CH(CH2)CH3)3*": [{"step": "Al(CH3CH(CH2)CH3)3* → Al(CH3CH(CH2)CH3)2* + CH3CH(CH2)CH3*", "values": "as above"}, {"step": "Al(CH3CH(CH2)CH3)3* → Al(CH3CH(CH2)CH3)3(g)", "rev-vdW-DF2": [1.79, 1.79, -0.3, 3.1, 5.6], "r²SCAN+rVV10": [2.09, 2.09, -3.6, 0.5, 3.3], "optB88-vdW": [1.9, 1.9, -1.5, 2.2, 4.7], "RPBE": [-0.44, 0.0, 13.0, 13.1, 13.1], "log10_prefactor": 18.9}], "(EtCp)*": [{"step": "(EtCp)* → cyclo[C(CHCH3)CHCHCHCH]* + H*", "rev-vdW-DF2": [-0.41, 0.23, 11.5, 11.7, 11.9], "r²SCAN+rVV10": [-0.58, 0.16, 12.3, 12.4, 12.4], "optB88-vdW": [-0.3, 0.32, 10.6, 11.0, 11.2], "RPBE": [-0.27, 0.4, 9.8, 10.3, 10.6], "bonds_at_the_saddle": "C–H 1.45 Å", "log10_prefactor": 13.8}], "cod*": [{"step": "cod* → cyclo[CH2CH2CHCHCH2CHCHCH]* + H*", "rev-vdW-DF2": [-0.01, 0.8, 6.2, 7.4, 8.2], "r²SCAN+rVV10": [-0.1, 0.83, 6.0, 7.2, 8.1], "optB88-vdW": [0.05, 0.88, 5.4, 6.7, 7.7], "RPBE": [0.18, 0.93, 4.9, 6.3, 7.3], "bonds_at_the_saddle": "C–H 1.64 Å", "log10_prefactor": 14.4}, {"step": "cod* → cod(g)", "rev-vdW-DF2": [1.85, 1.85, -0.2, 3.1, 5.5], "r²SCAN+rVV10": [2.23, 2.23, -4.2, -0.2, 2.6], "optB88-vdW": [1.66, 1.66, 1.8, 4.8, 6.9], "RPBE": [0.12, 0.12, 13.0, 13.1, 13.1], "log10_prefactor": 19.4}], "CH3CH(CH2)CH3*": [{"step": "CH3CH(CH2)CH3* → CH3C(CH2)CH3* + H*", "rev-vdW-DF2": [-0.58, 0.51, 9.1, 9.8, 10.4], "r²SCAN+rVV10": [-0.73, 0.48, 9.4, 10.1, 10.6], "optB88-vdW": [-0.48, 0.55, 8.6, 9.4, 10.0], "RPBE": [-0.33, 0.65, 7.6, 8.6, 9.3], "bonds_at_the_saddle": "C–H 1.73 Å", "log10_prefactor": 14.3}, {"step": "CH3CH(CH2)CH3* → CH3CH(CH2)CH2* + H*", "values": "as above"}]}, "the_precursor_alone": {"about": "One dose and purge of the precursor on the clean face at 400 °C, in rev-vdW-DF2's simulation.", "gases_given_off_less_taken_up_per_nm2": {"H2(g)": 7.4, "Ir(EtCp)(cod)(g)": -0.91}, "left_on_each_nm2": {"C2*": 1.3, "CCCHCHCC*": 0.59, "CCHCHCC*": 0.4, "CCHCHCCC*": 0.3, "cyclo[C(CC)CCHCHCH]*": 0.26, "CCHCHCHC*": 0.24}, "one_of_its_routes": "Ir(EtCp)(cod)(g) → Ir(s) + cyclo[C(CC)CCHCHCH]* + CCCHCHCC* + 8 H2(g) + C2*", "steps": [{"step": "Ir(EtCp)(cod)(g) → Ir(EtCp)(cod)*", "values": "as above"}, {"step": "Ir(EtCp)(cod)* → Ir(cyclo[CH2CH2CHCHCH2CHCHCH])(EtCp)* + H*", "values": "as above"}, {"step": "Ir(cyclo[CH2CH2CHCHCH2CHCHCH])(EtCp)* → Ir(EtCp)* + cyclo[CH2CH2CHCHCH2CHCHCH]*", "values": "as above"}, {"step": "cyclo[CH2CH2CHCHCH2CHCHCH]* → cyclo[CCH2CH2CHCHCHCH2CH]* + H*", "values": "as above"}, {"step": "cyclo[CCH2CH2CHCHCHCH2CH]* → cyclo[CCCH2CH2CHCHCHCH2]* + H*", "values": "as above"}, {"step": "cyclo[CCCH2CH2CHCHCHCH2]* → cyclo[CCCH2CHCHCHCHCH2]* + H*", "values": "as above"}, {"step": "Ir(EtCp)* → Ir(cyclo[C(CHCH3)CHCHCHCH])* + H*", "values": "as above"}, {"step": "cyclo[CCCH2CHCHCHCHCH2]* → cyclo[CCCH2CHCHCHCHCH]* + H*", "values": "as above"}, {"step": "Ir(cyclo[C(CHCH3)CHCHCHCH])* → Ir* + cyclo[C(CHCH3)CHCHCHCH]*", "values": "as above"}, {"step": "cyclo[CCCH2CHCHCHCHCH]* → cyclo[CCCH2CHCHCCHCH]* + H*", "values": "as above"}, {"step": "cyclo[CCCH2CHCHCCHCH]* → cyclo[CCCH2CHCCCHCH]* + H*", "values": "as above"}, {"step": "cyclo[CCCH2CHCCCHCH]* → cyclo[CCCHCHCCCHCH]* + H*", "values": "as above"}, {"step": "cyclo[C(CHCH3)CHCHCHCH]* → cyclo[C(CHCH2)CHCHCHCH]* + H*", "values": "as above"}, {"step": "cyclo[C(CHCH2)CHCHCHCH]* → cyclo[C(CCH2)CHCHCHCH]* + H*", "values": "as above"}, {"step": "cyclo[CCCHCHCCCHCH]* → CHCHCCCHCHCC*", "values": "as above"}, {"step": "cyclo[C(CCH2)CHCHCHCH]* → cyclo[C(CCH)CHCHCHCH]* + H*", "values": "as above"}, {"step": "cyclo[C(CCH)CHCHCHCH]* → cyclo[C(CCH)CCHCHCH]* + H*", "values": "as above"}, {"step": "CHCHCCCHCHCC* → CCCHCHCC* + C2H2*", "values": "as above"}, {"step": "cyclo[C(CCH)CCHCHCH]* → cyclo[C(CC)CCHCHCH]* + H*", "values": "as above"}, {"step": "C2H2* → CHC* + H*", "values": "as above"}, {"step": "CHC* → C2* + H*", "values": "as above"}, {"step": "2 H* → H2*, with no saddle by assumption", "times": "8", "values": "as above"}, {"step": "H2* → H2(g)", "times": "8", "values": "as above"}, {"step": "Ir* → Ir(s)", "values": "as above"}]}, "by_thermodynamics": {"about": "Each reactant's most favourable overall reaction by itself or with the film, whatever its rate, among the calculated solids and this network's gases, by rev-vdW-DF2's free energy at 300 °C.", "Ir(EtCp)(cod)": {"reaction": "Ir(EtCp)(cod)(g) → Ir(s) + 39/4 C(s) + 21/4 CH4(g)", "electronic energy, and free energy at 200, 300 and 400 °C with each gas at 1 bar, in eV": {"rev-vdW-DF2": [-5.79, -8.85, -9.42, -9.96], "r²SCAN+rVV10": [-5.97, -9.03, -9.59, -10.14], "optB88-vdW": [-5.98, -9.04, -9.61, -10.15], "RPBE": [-5.19, -8.25, -8.82, -9.37]}, "agreement": "The functionals agree on the sign at 300 °C, where they differ by up to 0.79 eV, or 8% of its mean size."}, "Al(CH3CH(CH2)CH3)3": {"reaction": "1/2 IrAl(s) + Al(CH3CH(CH2)CH3)3(g) → 1/2 IrAl3(s) + 21/4 C(s) + 27/4 CH4(g)", "electronic energy, and free energy at 200, 300 and 400 °C with each gas at 1 bar, in eV": {"rev-vdW-DF2": [-3.01, -6.89, -7.61, -8.3], "r²SCAN+rVV10": [-3.1, -6.99, -7.7, -8.4], "optB88-vdW": [-2.94, -6.82, -7.54, -8.23], "RPBE": [-3.31, -7.19, -7.91, -8.6]}, "agreement": "The functionals agree on the sign at 300 °C, where they differ by up to 0.37 eV, or 5% of its mean size."}}, "decomposition_in_the_gas": {"method": "Single points in Gaussian bases in our DFT code, on PBE0-D3(BJ) structures, for the single steps that a search with the learned potential OrbMol-v2 found likeliest. Saddles have transition-state theory's rates, and bonds that break without one a ceiling, from rejoining at every collision. The rates are for 10 Pa of the vapour in 100 Pa of N2, and are forward ones alone, so less is lost where the products rejoin. Surfaces, chains and routes of several steps aren't counted, and can be far faster. Against 5 measured rates of silanes' and aluminium alkyls' eliminations at high pressure, the rates were off by a mean factor of 18.1 in ωB97M-V, 19.8 in PBE0-D3(BJ) and 86.0 in r²SCAN-D4. As free-energy barriers, in ωB97M-V, 8 differences between them of over 0.2 eV (0.68 on average) were 29% off, and 100% had the right sign. So ωB97M-V missed our pass mark (tenfold, with differences under 50% off and 85% right in sign). No transition metal's rate was checked, nor the slowing at low pressure. These rates aren't in the simulation.", "Ir(EtCp)(cod)": {"fastest_at_400_°C": "Ir(EtCp)(cod) → Ir(cyclo[C(CH2)CHCHCHCH])(cod) + CH3", "doubts": ["A cyclic diene can pass its hydrogens to the metal and on to another ligand, or lose them as H2, in several steps, which the total lacks."], "log10 of a ceiling on the calculated channels' forward rate per second at 200, 300 and 400 °C": {"ωB97M-V": [-18.6, -12.0, -7.3], "PBE0-D3(BJ)": [-16.9, -10.6, -6.1], "r²SCAN-D4": [-13.4, -7.7, -3.7], "ωB97M(2)": [-18.9, -12.2, -7.5]}}, "Al(CH3CH(CH2)CH3)3": {"fastest_at_400_°C": "Al(CH3CH(CH2)CH3)3 → AlH(CH3CH(CH2)CH3)2 + CH3C(CH2)CH3", "doubts": ["Some of these results are doubtful; see the notes after them."], "log10 of the calculated channels' forward rate per second at 200, 300 and 400 °C": {"ωB97M-V": [1.4, 3.6, 5.1], "PBE0-D3(BJ)": [2.2, 4.3, 5.7], "r²SCAN-D4": [3.6, 5.4, 6.4], "ωB97M(2)": [1.1, 3.3, 4.9], "CCSD(T)": [1.1, 3.3, 4.9]}, "notes_on_the_results": {"doubts": ["This molecule is one of the check's. At 140 °C and high pressure, ωB97M-V's rate for single molecules is 280 times too fast."]}}}}, "simulated_growth": {"about": "Simulated every 25 °C. Growth is the metal's atoms a nm² in the last cycle, and counts from 0.15. It's unlimited, as in chemical vapour deposition, if it's over 30 or if a dose of the precursor by itself still deposits over a quarter as much after 200 to 1,900 s of it, on the shared steps, which lack any traps or routes that this cycle's add. That deposit may then still be changing, by tenfold or more. What one reactant deposits otherwise is named at about that share, and etching is a net loss of the metal. Such rates assume an endless supply of gas. Self-limited growth needn't be saturated, since the cycle may clear the residues that stop a reactant by itself. A window is where growth is self-limited, the metal's share of the deposit is within 9 at.% of the film's, the precursor doesn't go on depositing with its residues, and no foreign solid is named. One is named only if it's favoured at the end of every dose (in unlimited growth, of the precursor's), among the elements and the incomplete set of compounds, nearly all binary, that were calculated. The face also has to hold over one atom a nm² of each of its foreign elements, even if only in whole ligands, so a solid may be favoured within a window too. Of several, the one that gains most for each of its atoms is named, though another may be more stable. All four functionals put every checked deposition from a halide, a carbonyl or RuO4 too far uphill, by about half of its enthalpy's mean size, so a lack of growth, or etching, may be false even where they agree.", "doubt": "The precursor's carbon has no sink in the model's main runs, so any that stays shuts the face, and limits the growth by assumption. A lack of deposition by the precursor alone, or a window's upper end, is therefore no sign that it's stable. In the other limit, if its carbon can also become graphite with no barrier, which may be too easy, the precursor alone first goes on depositing at 400 °C in rev-vdW-DF2. Only bare C atoms and chains become graphite, so any other fragments can jam the face, and delay that by over 100 K.", "rev-vdW-DF2": {"outcomes": {"50 °C": "no growth of IrAl, with solid C favoured", "75 °C": "no growth of IrAl", "100 to 650 °C": "no growth of IrAl, with solid C favoured"}, "°C": [100, 150, 200, 250, 300, 350, 400], "Ir in a cycle": [0, 0, 0, 0, 0, 0, 0], "Al in a cycle": [0, 0, 0, 0.053, 0.055, 0, 0.0077], "Ir from the precursor alone, with no sink for its carbon": [0, 0, 0, 0, 0, 0, 0], "Ir from the precursor alone, if its residues can form solids, and its carbon graphite, with no barrier": [0, 0, 0, 0, 0.0091, 0.014, 0.23], "still_changing_in_the_last_cycle": "225 to 250 and 300 °C", "C left in broken ligands by its first dose": [19, 18, 16, 14, 13, 13, 14], "at_400_°C_where_the_cycles_give_no_growth": {"left_on_each_nm2": {"Al*": 12, "Al(CH3CH(CH2)CH3)*": 3.2, "CCCHCHCC*": 1.7, "CCHCHCC*": 0.96}, "most_limiting_step": "The face is still slowly filling with C, of which the doses remove less than they bring."}}, "r²SCAN+rVV10": {"outcomes": {"50 to 125 °C": "no growth of IrAl", "150 to 650 °C": "no growth of IrAl, with solid C favoured"}, "°C": [100, 150, 200, 250, 300, 350, 400], "Ir in a cycle": [0, 0, 0.0054, 0, 0, 0, 0], "Al in a cycle": [0, 0, 0, 0.0064, 0.078, 0, 0], "Ir from the precursor alone, with no sink for its carbon": [0, 0, 0, 0.0074, 0, 0, 0], "Ir from the precursor alone, if its residues can form solids, and its carbon graphite, with no barrier": [0, 0, 0, 0.008, 0, 0, 0], "still_changing_in_the_last_cycle": "300 to 325 °C", "C left in broken ligands by its first dose": [19, 19, 19, 19, 18, 16, 17], "at_400_°C_where_the_cycles_give_no_growth": {"left_on_each_nm2": {"Al*": 12, "Al(CH3CH(CH2)CH3)*": 3.2, "CCCHCHCC*": 1.7, "CCHCHCCC*": 0.81}, "most_limiting_step": "The face is still slowly filling with C, of which the doses remove less than they bring."}}, "optB88-vdW": {"outcomes": {"50 °C": "no growth of IrAl", "75 to 650 °C": "no growth of IrAl, with solid C favoured"}, "°C": [100, 150, 200, 250, 300, 350, 400], "Ir in a cycle": [0, 0, 0, 0, 0, 0, 0], "Al in a cycle": [0, 0, 0, 0, 0.0055, 0, 0], "Ir from the precursor alone, with no sink for its carbon": [0, 0, 0, 0, 0, 0, 0], "Ir from the precursor alone, if its residues can form solids, and its carbon graphite, with no barrier": [0, 0, 0, 0, 0.0061, 0.029, 0.48], "still_changing_in_the_last_cycle": "250 to 300 and 575 to 650 °C", "C left in broken ligands by its first dose": [12, 16, 18, 17, 17, 16, 15], "at_400_°C_where_the_cycles_give_no_growth": {"left_on_each_nm2": {"Al*": 14, "Al(CH3CH(CH2)CH3)*": 3.2, "CCCHCCC*": 1.5, "CCHCHCC*": 1.0}, "most_limiting_step": "Ir(cyclo[CH2CH2CHCHCH2CHCHCH])* → Ir* + cyclo[CH2CH2CHCHCH2CHCHCH]*, in the dose and purge of Al(CH3CH(CH2)CH3)3. Its barrier on the bare face is 2.54 eV. Made ten times faster both ways, it raises the growth a few cycles later from 1.1e-06 to 1.1e-05, the most of 35 tried that pile up no residue. Over the last 20 of 200 more cycles the mean growth is 2.7e-06 with that haste, and 9.7e-07 without. It makes a bare adatom, which real growth may not need."}}, "RPBE": {"outcomes": {"50 to 650 °C": "no growth of IrAl"}, "°C": [100, 150, 200, 250, 300, 350, 400], "Ir in a cycle": [0, 0, 0, 0, 0, 0, 0], "Al in a cycle": [0, 0, 0, 0, 0, 0, 0], "Ir from the precursor alone, with no sink for its carbon": [0, 0, 0, 0, 0, 0, 0], "Ir from the precursor alone, if its residues can form solids, and its carbon graphite, with no barrier": [0, 0, 0, 0, 0, 0, 0], "C left in broken ligands by its first dose": [0, 0, 0, 0, 0, 0, 0], "at_400_°C_where_the_cycles_give_no_growth": {"left_on_each_nm2": {"Al*": 0.25, "C2*": 0.094}, "most_limiting_step": "Ir(EtCp)(cod)* → Ir(cyclo[CH2CH2CHCHCH2CHCHCH])(EtCp)* + H*, in the dose and purge of Ir(EtCp)(cod). Its barrier on the bare face is 0.61 eV. Made ten times faster both ways, it raises the growth a few cycles later from 2.2e-08 to 2.2e-07, the most of 53 tried that pile up no residue. Over the last 20 of 200 more cycles the mean growth is 1.9e-07 with that haste, and 1.9e-08 without."}}, "rev-vdW-DF2, if every adsorbate crowds every other": {"50 to 650 °C": "no growth of IrAl, with solid C favoured"}}, "one_simulated_cycle": {"about": "Cycle 100 of rev-vdW-DF2's simulation at 400 °C, on each nm². Only the largest amounts are given.", "doses": [{"dose": "Ir(EtCp)(cod)", "gases_given_off_less_taken_up": {}, "left_after_its_purge": {"Al*": 12, "Al(CH3CH(CH2)CH3)*": 3.2, "CCCHCHCC*": 1.7, "CCHCHCC*": 0.96, "CCCHCCC*": 0.47, "CCHCHCCC*": 0.32}, "change_in_solids": {}}, {"dose": "Al(CH3CH(CH2)CH3)3", "gases_given_off_less_taken_up": {"CH3C(CH2)CH3(g)": 0.023, "H2(g)": 0.0086, "Al(CH3CH(CH2)CH3)3(g)": -0.0078}, "left_after_its_purge": {"Al*": 12, "Al(CH3CH(CH2)CH3)*": 3.2, "CCCHCHCC*": 1.7, "CCHCHCC*": 0.96, "CCCHCCC*": 0.47, "CCHCHCCC*": 0.32}, "change_in_solids": {}}]}, "simulated_window_up_to_400_°C": {"rev-vdW-DF2": "none", "r²SCAN+rVV10": "none", "optB88-vdW": "none", "RPBE": "none", "agreement": "No functional has one.", "rev-vdW-DF2, if every adsorbate crowds every other": "none"}}